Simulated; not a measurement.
{"formula": "Ca2SnO2Se2", "space_group": "C2/m", "property": "dielectric response", "method": {"name": "r²SCAN perturbation theory, at 0 K", "program": "dft", "known_error": "In our tests against measurements, in r²SCAN, electronic permittivities of main-group and closed-shell compounds were typically 4% too high (65 crystals), and static ones under 20 were 4% off (85, mostly measured at room temperature)."}, "notes": ["The indices and the reflectance, at normal incidence, hold well below the gap and above the vibrations, and the polarisability is by Clausius and Mossotti's relation. A single permittivity is a mean over directions, and the single index and the reflectance follow from the mean electronic permittivity. The principal indices are listed lowest first, and the birefringence is their spread.", "Tensors have x along a and y in the plane of a and b, and a Born tensor is that of the atom at its site's listed position, with a row for each direction of the field.", "The listed frequencies are harmonic, at Γ and transverse, with each degenerate set given once. Stability away from Γ wasn't calculated.", "The values leave out spin–orbit coupling.", "The remaining notes are on the crystal's structure and ground state.", "The gap in r²SCAN is typically 20 to 30% too narrow, by our tests."], "caution": "Some of these results are doubtful; see the notes after them.", "structure": {"cell": {"a": 11.909, "b": 3.818, "c": 7.106, "beta": 121.85}, "sites": [["Ca", "4i", 0.1965, 0, 0.7574], ["Sn", "2a", 0, 0, 0], ["O", "4i", 0.1886, 0, 0.0773], ["Se", "4i", 0.4398, 0, 0.6857]], "relaxed_in": "r²SCAN", "starting_structure": "a calculated one from the Alexandria database"}, "values": {"static_permittivity": 16.7, "electronic_permittivity": 5.5, "ionic_permittivity": 11.2, "refractive_index": 2.34, "principal_refractive_indices": [2.146, 2.372, 2.501], "birefringence": 0.355, "reflectance_below_the_gap": 0.162, "electronic_polarisability_Å3_per_formula_unit": 19.7, "static_permittivity_tensor": [[13.8, 0, -2.6], [0, 23.1, 0], [-2.6, 0, 13.3]], "electronic_permittivity_tensor": [[4.82, 0, -0.41], [0, 6.26, 0], [-0.41, 0, 5.42]], "born_charges_e": [{"site": "Ca", "mean": 2.71, "tensor": [[2.83, 0, -0.12], [0, 2.68, 0], [-0.16, 0, 2.62]]}, {"site": "Sn", "mean": 4.15, "tensor": [[2.76, 0, -0.43], [0, 5.55, 0], [-0.15, 0, 4.15]]}, {"site": "O", "mean": -2.54, "tensor": [[-2.73, 0, -0.05], [0, -2.61, 0], [-0.08, 0, -2.29]]}, {"site": "Se", "mean": -2.25, "tensor": [[-1.48, 0, 0.39], [0, -2.85, 0], [0.32, 0, -2.41]]}], "infrared_active_frequencies_cm-1": [112, 114, 131, 143, 193, 234, 370, 377, 560], "permittivity_that_each_adds": [1.57, 2.09, 3.11, 1.37, 0.55, 0.46, 0.93, 0.75, 0.39], "other_optical_frequencies_cm-1": [94, 95, 151, 161, 172, 240, 338, 388, 564], "highest_polar_longitudinal_frequency_cm-1": 632}, "ground_state": {"method": "r²SCAN", "program": "dft", "energy_above_hull_meV_per_atom": 58, "magnetic_order": "none"}, "notes_on_the_results": {"notes": ["The k-mesh may be coarse for the vibrations. It wasn't refined further, since a small error in their forces would change the static permittivity by under 4%.", "Of the 11.2 that the ions add to the mean permittivity, 3.11 comes from the vibration at 131 cm⁻¹ (kinetic energy 55% Se and 33% Ca), 2.09 from that at 114 cm⁻¹ (56% Se, 30% Ca and 12% Sn) and 1.57 from that at 112 cm⁻¹ (61% Sn and 29% Ca). The polar vibrations' mean frequency, weighted by what each adds and taken over inverse squares, is 140 cm⁻¹.", "The lowest optical vibration's kinetic energy is 100% Se, and the highest one's 100% O.", "The structure's symmetry forbids piezoelectricity."]}, "run_times": {"this_property": ["r²SCAN DFPT Γ-point phonons, permittivity and Born charges with their ground state (7 atoms, 120 k-points, further k-points of its own for the field's response): 49 s on 16 vCPUs (Intel Xeon)."]}}